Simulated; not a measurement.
{"formula": "UAs", "space_group": "Pm-3m", "property": "Bader charges", "method": {"name": "r²SCAN, with Bader's analysis of the density", "program": "our DFT code", "known_error": "In our tests on over 100 crystals, our DFT code's and VASP's mean charges of an element differed by 0.01 e in the median, and by about 0.3 e at most, in perchlorates, where our DFT code's match a calculation with all the electrons."}, "notes": ["A Bader charge is not an oxidation state: in a salt it's usually smaller, and in an alloy it also counts how the atoms share the space.", "Our own script averages the atoms' charges, and gives any maximum of the density on a bond between two like atoms of a non-metal or metalloid to those atoms.", "Electrons between the atoms, as in an electride, count as an atom's unless the density has a maximum there.", "The values leave out spin–orbit coupling.", "The remaining notes are on the crystal's structure and ground state.", "A real form can lie above another if it is made at high pressure or temperature. DFT can also misrank two forms, as r²SCAN puts rutile above anatase, and hcp Co above bcc.", "A partly filled 5f shell has several states in r²SCAN, and a calculation can end in one that is up to 0.1 eV per atom above the lowest, with another gap and another ranking of the magnetic orders. In our tests, r²SCAN's volumes for metals with moments on uranium ran from 4% too small to 7% too large.", "DFT can miss strong correlation in the 5f bands of uranium, so the real states at the Fermi level may be quite different.", "r²SCAN can give a metal moments that are too large, or that the real one lacks, and can choose the wrong order."], "caution": "The crystal's structure or ground state is in some doubt; see the notes after the results.", "values": {"mean_charges_e": {"U": 1.27, "As": -1.27}, "mean_basin_volumes_Å3": {"U": 21.5, "As": 22.9}}, "structure": {"cell": {"a": 3.54}, "sites": [["U", "1a", 0, 0, 0], ["As", "1b", 0.5, 0.5, 0.5]], "relaxed_in": "r²SCAN", "starting_structure": "a calculated one from the Materials Project"}, "ground_state": {"method": "r²SCAN", "program": "our DFT code", "energy_above_hull_meV_per_atom": 259, "magnetic_order": "ferromagnetic"}, "notes_on_the_results": {"notes": ["The remaining notes are on the crystal's structure and ground state.", "The crystal lies 259 meV per atom above another structure of this formula, one from the Materials Project in space group R-3m.", "The ground state's moments on uranium are the spins alone, without the orbital moments that spin–orbit coupling brings. The real moments on uranium, and their order, may be quite different, and in many such metals they vanish.", "Spin–orbit coupling takes the ground state's density of states at the Fermi level from 0.22 to 0.41 per eV per atom."]}, "run_times": {"this_property": ["Our DFT code, r²SCAN single point with Bader charges (2 atoms, 4,394 k-points, spin-polarised): 23 s on 4 vCPUs (AMD EPYC)."]}}